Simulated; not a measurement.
{"formula": "Na2ZnSn2S6", "space_group": "Fdd2", "property": "piezoelectric response", "method": {"name": "r²SCAN+rVV10, from the Berry phases and stresses of strained cells, the Born charges and the vibrations at Γ, at 0 K, with the response to a field in r²SCAN", "program": "dft", "known_error": "In our tests of r²SCAN on three crystals like wurtzite, d₃₃ was 2 to 20% from the measured one, and a soft crystal's coefficients, or those whose electrons' and atoms' parts largely cancel, can be much further off."}, "notes": ["The coefficients are the independent ones of one domain, in Voigt's notation, with x along a and y in the plane of a and b. e is for a held strain, and d for a free crystal. Both change sign in the inverted crystal.", "The values leave out spin–orbit coupling.", "The remaining notes are on the crystal's structure and ground state.", "The gap in r²SCAN+rVV10 is typically 20 to 30% too narrow, by our tests."], "caution": "Some of these results are doubtful; see the notes after them.", "values": {"largest_longitudinal_e_C_per_m2": 0.43, "largest_longitudinal_d_pC_per_N": 22.6, "largest_shear_d_pC_per_N": null, "size_of_hydrostatic_d_pC_per_N": 3.6, "largest_longitudinal_g_mV_m_per_N": 252, "largest_thickness_coupling_k2_percent": 5.8, "largest_shear_thickness_coupling_k2_percent": null, "largest_clamped_film_e31f_C_per_m2": 0.52, "largest_harvesting_figure_GPa": null, "e_C_per_m2": {"e15": 0.13, "e24": -0.43, "e31": 0.02, "e32": -0.23, "e33": -0.05}, "d_pC_per_N": null, "elastic_constants_GPa": {"C11": 59.7, "C12": 16.8, "C13": 23.4, "C22": 47.7, "C23": 16.4, "C33": 38.8, "C44": 8.1, "C55": 14.7, "C66": 14.4}}, "structure": {"cell": {"a": 13.008, "b": 23.448, "c": 7.241}, "sites": [["Na", "16b", 0.0785, 0.2005, 0], ["Zn", "8a", 0, 0, 0.2376], ["Sn", "16b", 0.1225, 0.1111, 0.5143], ["S", "16b", 0.0372, 0.4208, 0.5545], ["S", "16b", 0.0547, 0.3629, 0.0762], ["S", "16b", 0.1044, 0.2648, 0.6724]], "relaxed_in": "r²SCAN+rVV10", "starting_structure": "a measured one from the Crystallography Open Database"}, "ground_state": {"method": "r²SCAN+rVV10", "program": "dft", "energy_above_hull_meV_per_atom": 45, "magnetic_order": "none"}, "notes_on_the_results": {"notes": ["Strain coefficients, for a free crystal, as calculated but too unsure to count: d₁₅ = 8.9, d₂₄ = −53.1, d₃₁ = 1.9, d₃₂ = −5.5 and d₃₃ = 0.0 pC/N.", "The longitudinal e is largest in size along (x, y, z) = (0.00, 0.81, 0.59), at −0.43 C/m². Of that, +0.21 comes from the electrons with the atoms held, and −0.64 from the atoms' shifts.", "A plate's most nearly longitudinal thickness vibration has a coupling k² of up to 5.8%, with the plate's normal along (x, y, z) = (0.00, 0.75, 0.67). Along it, the static permittivity with the cell held is 8.2, and the stiffness against stretching is 38 GPa. A shear thickness vibration's k² is too unsure to count as a result, since a small error in the forces would change it by more than a quarter.", "In a film that its substrate holds in the plane, the transverse coefficient e₃₁,f, which is the charge on its faces for a stretch in the plane, is up to 0.52 C/m² in size, with the film's normal along (x, y, z) = (0.00, 0.87, 0.50). With that normal, e₃₁,f is +0.52 C/m² for a stretch along (x, y, z) = (0.00, −0.50, 0.87), against +0.27 for one across that. Of the +0.52, −0.33 comes from the electrons with the atoms held, and +0.85 from the atoms' shifts. Its square over the permittivity is too unsure to count as a result, since a small error in the forces would change that by more than a quarter.", "The strain coefficients d are too unsure to count one by one, since together they would change by more than a quarter with C₁₁, C₂₂, … C₆₆ each 1 GPa stiffer and the vibrations stiffer by their likely error. Most of that change comes from the vibrations, the lowest of which is at 44 cm⁻¹. So stiffened, the largest shear coefficient would be 38.8 pC/N. The largest longitudinal d is less sensitive, and is 22.6 pC/N in size, with the field along (x, y, z) = (0.00, 0.82, 0.58). A plate's largest voltage coefficient g is less sensitive, and is 252 mV m/N in size, with the field along (x, y, z) = (0.00, 0.76, 0.65). The hydrostatic coefficient, which is the polarisation that an equal pressure on all sides gives, is less sensitive, and is 3.6 pC/N in size. For a field along the polar axis, in whichever sense gives the larger result, the least of the three principal strain coefficients is −1.9 pC/N.", "Those oversensitive figures came out as follows: the shear k² 21.5%, e₃₁,f²/ε 3.2 GPa and the largest shear coefficient 53.1 pC/N."]}, "run_times": {"this_property": ["r²SCAN+rVV10 finite-difference Γ-point phonons with their ground state (22 atoms, 32 k-points): 2.9 min on 16 vCPUs (AMD EPYC).", "r²SCAN DFPT permittivity and Born charges with their ground state (22 atoms, 32 k-points, further k-points of its own for the field's response): 45 s on 16 vCPUs (AMD EPYC).", "r²SCAN+rVV10 single point with Berry-phase polarisation, 7 runs (22 atoms, 4×4×4 k-mesh): 15 to 28 s each on 16 vCPUs (Intel Xeon), summing to 2.5 min.", "Together these used 98 vCPU-minutes."]}}